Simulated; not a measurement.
{"material": "amorphous SiO₂/largely crystalline HfO₂ with an oxide layer of 75% In and 25% La", "family": "dipole layers between amorphous silica and largely crystalline hafnia", "design": {"dopant": "La", "codopant": "In", "share": 75}, "added_cations_1e14_per_cm2": {"In": 5.44, "La": 1.81}, "method": "Learned potentials made this structure. NEP89 quenched the two films, and PET-MAD relaxed them, and then, with every mass set to 25 u, melted the middle of the stack at 5000 K, held it at 3200 K for 4.5 ps, cooled it to 1400 K in 9 ps and then to 100 K, and relaxed it. r²SCAN at 500 eV (PAW, Γ point, dipole correction) then relaxed it for up to 12 steps, towards 0.12 eV/Å. Atoms tagged 0 stayed where the potentials put them, and those tagged 2 moved as one body. The undoped stacks' and crystalline oxides' values were calculated beforehand in the DFT code, with the same PAW files. A threshold shift is the vacuum step of a blank, which is the same stack with a layer of HfO₂, less this stack's.", "check_against_measurements": "This method missed its check: for six elements, differences between mean shifts were 0.32 V off, where 0.25 was allowed and predicting no change gives 0.44. That supports a large change's direction, and not its size. The other quantities are unchecked. No measured shift was compared for In.", "limits": "There is no silicon channel, gate metal or fixed charge, and the layer was put at the interface by hand. The potentials have no explicit long-range electrostatics. PET-MAD's energies favour large dipoles more than r²SCAN's do, so it probably exaggerates differences between layers. The slab's free faces can set its gap. The melt's height is fixed by an assumed volume for each oxide, which the added thickness mostly repeats.", "note": "This is one small glass. Its step scatters from glass to glass by 0.6 to 1.2 V, depending on the layer, so only the mean of many is a prediction. A state's shares are as the DFT code divides it among the atoms, and another division would give other shares.", "zero_of_the_shifts": "The blank only adds HfO₂ to HfO₂, which should shift nothing, yet its vacuum step lies 0.26 ± 0.05 V from that of the stack with no layer, for an unknown cause. So the zero of these shifts is unsure by about that much, and those from the blank were mostly more negative than the measured ones. This layer's mean shift is negative from the blank and positive from the stack with no layer, so the calculation doesn't show which way it moves a threshold.", "threshold_shift_of_all_cells_V": {"mean": -0.252, "standard_error": 0.069, "cells": 127, "mean_from_the_stack_with_no_layer": 0.016}, "r2SCAN": {"vacuum_step_hafnia_less_silica_eV": -1.874, "slab_gap_eV": 3.221, "highest_filled_state_shares": {"O": 0.95, "Si": 0.03, "Hf": 0.01, "La": 0.01, "In": 0.01}, "lowest_empty_state_shares": {"O": 0.55, "Si": 0.03, "Hf": 0.09, "La": 0.01, "In": 0.32}, "threshold_shift_V": 0.33, "largest_force_left_eV_per_angstrom": 0.072, "dopants": {"In": {"effective_coordination_number": 4.96, "oxygen_bond_angstrom": 2.163, "share_of_its_oxygens_on_Si": 0.44, "share_of_its_oxygens_on_Hf": 0.81}, "La": {"effective_coordination_number": 5.75, "oxygen_bond_angstrom": 2.42, "share_of_its_oxygens_on_Si": 0.29, "share_of_its_oxygens_on_Hf": 0.86}}, "Si_O_Si_bridges": 39, "oxygens_on_one_Si": 18, "O_O_bonds": 0}, "structure_from_the_learned_potentials": {"cell_angstrom": [10.5, 10.5, 29.0], "elements": "O Si Si Si O O O Si O O O O O O O Si O O Si Si O O Si O O Si O O Si O Si O Si O Si O O O Si O O O O O Si Si O O O Si O O O O Si O O Si O O O O O Si O Si O Si Si Si O O O O O Hf O Hf O O Hf Hf Hf Hf Hf O O O Hf O O O O Hf O Hf O O O O O O O O O O O O O Hf O Hf Hf O Hf Hf O O O O Hf Hf O O O Hf O O Hf O Hf Hf Hf O O O Hf O O O O Hf O O O O La O In In In O O O O O O In O La O O In In", "tags": "11101010011010101100010010001110100001111110111101101010100001010011101011112111111121212122222122121222122212212221111121112221112222112212212111111111111111111111", "positions_angstrom": [[1.391, 9.322, 11.863], [7.073, 8.507, 10.213], [3.339, 8.469, 16.588], [6.634, 8.382, 7.331], [4.563, 4.064, 13.473], [3.826, 2.789, 8.646], [7.164, 3.622, 13.711], [9.465, 2.589, 8.098], [0.504, 2.255, 7.635], [8.792, 8.69, 15.265], [3.179, 2.774, 11.064], [0.215, 10.23, 7.592], [8.672, 8.317, 10.217], [9.564, 5.928, 5.911], [6.541, 9.716, 11.149], [0.152, 10.073, 5.957], [0.623, 2.406, 11.775], [6.453, 4.626, 11.364], [8.408, 1.641, 5.662], [4.251, 2.934, 7.106], [5.741, 6.997, 7.333], [5.419, 0.707, 12.834], [5.97, 5.375, 7.254], [7.142, 5.053, 6.19], [1.5, 7.006, 13.045], [5.689, 0.572, 5.924], [8.088, 7.968, 6.787], [10.138, 7.206, 8.222], [10.311, 1.436, 10.757], [2.554, 2.005, 13.569], [6.958, 5.51, 10.096], [8.391, 1.663, 7.296], [4.177, 2.044, 10.048], [6.766, 9.087, 8.773], [2.854, 0.858, 5.969], [1.548, 0.157, 5.297], [4.211, 0.313, 5.254], [1.025, 0.819, 9.81], [9.575, 7.043, 9.745], [6.15, 6.047, 13.551], [6.379, 7.036, 10.369], [9.621, 8.158, 12.747], [5.782, 2.005, 10.545], [4.683, 4.481, 6.807], [0.609, 7.958, 12.044], [5.335, 9.894, 13.833], [10.124, 8.356, 17.957], [9.38, 2.291, 9.695], [3.076, 2.492, 6.044], [6.028, 4.522, 12.941], [8.581, 5.742, 9.979], [6.43, 4.784, 8.689], [0.362, 7.047, 10.702], [9.149, 4.119, 7.702], [1.338, 5.494, 13.6], [2.651, 0.53, 7.58], [2.138, 8.989, 15.611], [9.586, 7.378, 6.688], [9.504, 0.503, 5.263], [8.792, 3.213, 5.263], [6.974, 1.133, 5.073], [4.105, 0.398, 10.38], [6.045, 9.573, 6.418], [5.537, 0.505, 11.223], [5.433, 1.809, 6.96], [8.686, 4.574, 6.208], [9.389, 0.464, 11.646], [7.2, 2.383, 14.806], [2.092, 2.877, 12.241], [1.196, 0.878, 8.214], [7.879, 1.085, 14.19], [10.424, 8.464, 5.791], [8.531, 3.009, 20.223], [4.678, 7.788, 15.911], [10.319, 2.713, 18.204], [8.802, 6.694, 17.768], [10.313, 1.437, 22.112], [8.933, 10.066, 13.383], [5.665, 0.12, 19.051], [1.514, 2.874, 20.319], [3.562, 3.122, 15.164], [10.31, 3.896, 19.778], [10.403, 9.243, 19.69], [6.972, 9.214, 19.636], [6.813, 5.216, 23.5], [5.225, 10.281, 15.427], [5.065, 9.168, 23.865], [5.08, 2.604, 20.397], [5.065, 7.8, 22.394], [2.05, 4.44, 12.614], [3.309, 3.966, 21.914], [6.813, 6.684, 22.106], [10.317, 3.966, 21.917], [10.313, 5.215, 23.503], [3.311, 1.437, 22.109], [8.594, 1.458, 17.73], [5.06, 3.919, 23.865], [1.566, 9.165, 23.866], [3.192, 1.43, 16.156], [10.312, 6.685, 22.11], [4.612, 4.642, 16.212], [1.565, 3.918, 23.877], [1.562, 1.108, 23.927], [8.563, 1.111, 23.926], [3.37, 1.952, 18.546], [8.56, 6.363, 23.924], [6.82, 3.964, 21.917], [5.064, 1.109, 23.919], [2.304, 5.106, 18.968], [5.064, 2.55, 22.393], [6.821, 9.213, 21.911], [1.499, 1.684, 17.494], [1.563, 7.8, 22.392], [1.562, 6.362, 23.924], [8.564, 7.802, 22.392], [1.399, 5.53, 17.081], [2.683, 7.203, 17.464], [10.315, 5.52, 18.65], [7.217, 8.155, 17.966], [1.233, 0.168, 18.985], [10.313, 10.462, 23.497], [5.154, 0.937, 17.153], [1.658, 8.093, 20.232], [5.012, 8.099, 20.206], [3.315, 6.686, 22.11], [6.816, 10.465, 23.496], [10.315, 9.214, 21.91], [10.267, 0.708, 16.807], [6.616, 3.879, 19.794], [8.66, 8.025, 20.246], [1.562, 2.553, 22.401], [8.565, 2.554, 22.399], [3.312, 10.461, 23.496], [8.568, 3.92, 23.876], [8.653, 0.039, 19.278], [8.076, 2.937, 16.092], [3.312, 5.214, 23.501], [6.817, 1.436, 22.106], [7.175, 0.35, 16.906], [5.065, 6.362, 23.927], [8.567, 9.168, 23.867], [3.397, 3.58, 19.764], [3.312, 9.213, 21.909], [3.825, 9.646, 17.587], [10.334, 5.072, 13.834], [1.866, 3.574, 16.575], [8.622, 6.445, 14.149], [7.539, 6.18, 16.188], [6.821, 8.861, 16.021], [0.099, 9.244, 16.087], [6.606, 4.4, 16.803], [6.468, 2.655, 18.145], [4.875, 5.048, 19.587], [0.2, 10.353, 14.228], [3.978, 9.15, 13.406], [7.608, 5.185, 18.631], [6.74, 9.038, 13.818], [4.422, 6.149, 14.714], [10.269, 6.352, 16.285], [3.438, 10.276, 19.847], [5.631, 2.331, 15.46], [2.35, 5.517, 14.956], [2.19, 10.164, 13.564], [3.483, 6.805, 19.499]]}, "structure_after_r2SCAN": {"cell_angstrom": [10.5, 10.5, 29.0], "elements": "O Si Si Si O O O Si O O O O O O O Si O O Si Si O O Si O O Si O O Si O Si O Si O Si O O O Si O O O O O Si Si O O O Si O O O O Si O O Si O O O O O Si O Si O Si Si Si O O O O O Hf O Hf O O Hf Hf Hf Hf Hf O O O Hf O O O O Hf O Hf O O O O O O O O O O O O O Hf O Hf Hf O Hf Hf O O O O Hf Hf O O O Hf O O Hf O Hf Hf Hf O O O Hf O O O O Hf O O O O La O In In In O O O O O O In O La O O In In", "tags": "11101010011010101100010010001110100001111110111101101010100001010011101011112111111121212122222122121222122212212221111121112221112222112212212111111111111111111111", "positions_angstrom": [[1.645, 9.367, 11.83], [7.092, 8.516, 10.211], [3.738, 8.756, 16.591], [6.634, 8.382, 7.331], [4.854, 4.224, 13.506], [3.826, 2.789, 8.646], [7.484, 3.792, 13.688], [9.465, 2.589, 8.098], [0.504, 2.255, 7.635], [9.11, 8.882, 15.334], [3.384, 2.936, 11.093], [0.215, 10.23, 7.592], [8.694, 8.341, 10.245], [9.564, 5.928, 5.911], [6.541, 9.72, 11.137], [0.152, 10.073, 5.957], [0.825, 2.526, 11.749], [6.598, 4.645, 11.353], [8.408, 1.641, 5.662], [4.251, 2.934, 7.106], [5.741, 6.997, 7.333], [5.69, 0.889, 12.806], [5.97, 5.375, 7.254], [7.142, 5.053, 6.19], [1.622, 7.078, 13.032], [5.689, 0.572, 5.924], [8.088, 7.968, 6.787], [10.138, 7.206, 8.222], [10.447, 1.559, 10.767], [2.79, 2.107, 13.584], [7.019, 5.528, 10.062], [8.391, 1.663, 7.296], [4.258, 2.098, 10.047], [6.766, 9.087, 8.773], [2.854, 0.858, 5.969], [1.548, 0.157, 5.297], [4.211, 0.313, 5.254], [1.097, 0.866, 9.812], [9.621, 7.089, 9.755], [6.494, 6.187, 13.537], [6.413, 7.036, 10.352], [9.821, 8.306, 12.744], [5.893, 2.001, 10.394], [4.683, 4.481, 6.807], [0.782, 8.052, 12.012], [5.648, 10.098, 13.833], [10.537, 8.683, 18.014], [9.456, 2.356, 9.714], [3.076, 2.492, 6.044], [6.309, 4.657, 12.947], [8.641, 5.775, 9.965], [6.43, 4.784, 8.689], [0.428, 7.127, 10.698], [9.149, 4.119, 7.702], [1.626, 5.607, 13.687], [2.651, 0.53, 7.58], [2.533, 9.253, 15.615], [9.586, 7.378, 6.688], [9.504, 0.503, 5.263], [8.792, 3.213, 5.263], [6.974, 1.133, 5.073], [4.12, 0.487, 10.517], [6.045, 9.573, 6.418], [5.635, 0.571, 11.205], [5.433, 1.809, 6.96], [8.686, 4.574, 6.208], [9.563, 0.582, 11.682], [7.556, 2.601, 14.822], [2.291, 2.974, 12.271], [1.196, 0.878, 8.214], [8.196, 1.276, 14.235], [10.424, 8.464, 5.791], [8.982, 3.395, 20.316], [5.083, 8.041, 15.944], [10.69, 2.984, 18.261], [9.212, 7.018, 17.768], [10.771, 1.851, 22.154], [9.172, 10.209, 13.426], [6.068, 0.447, 19.068], [1.966, 3.23, 20.349], [3.874, 3.392, 15.169], [10.75, 4.212, 19.801], [10.833, 9.591, 19.725], [7.4, 9.561, 19.661], [7.271, 5.63, 23.542], [5.563, 10.534, 15.415], [5.522, 9.582, 23.907], [5.533, 2.986, 20.431], [5.522, 8.214, 22.437], [2.288, 4.526, 12.702], [3.766, 4.379, 21.957], [7.27, 7.097, 22.148], [10.774, 4.379, 21.96], [10.77, 5.628, 23.545], [3.768, 1.85, 22.151], [8.991, 1.744, 17.698], [5.518, 4.332, 23.907], [2.023, 9.578, 23.908], [3.549, 1.711, 16.175], [10.77, 7.098, 22.152], [4.985, 4.893, 16.209], [2.022, 4.331, 23.919], [2.02, 1.521, 23.969], [9.02, 1.525, 23.968], [3.81, 2.282, 18.554], [9.017, 6.776, 23.966], [7.278, 4.377, 21.959], [5.522, 1.523, 23.961], [2.743, 5.441, 18.987], [5.521, 2.964, 22.436], [7.278, 9.627, 21.954], [1.876, 1.975, 17.514], [2.02, 8.213, 22.434], [2.019, 6.775, 23.966], [9.021, 8.215, 22.434], [1.803, 5.845, 17.111], [3.094, 7.506, 17.488], [10.745, 5.816, 18.628], [7.636, 8.462, 18.018], [1.651, 0.52, 19.028], [10.77, 10.875, 23.54], [5.516, 1.202, 17.149], [2.112, 8.48, 20.269], [5.46, 8.461, 20.249], [3.772, 7.099, 22.152], [7.273, 10.878, 23.538], [10.773, 9.627, 21.953], [10.689, 0.981, 16.793], [7.086, 4.243, 19.833], [9.097, 8.419, 20.308], [2.02, 2.966, 22.443], [9.022, 2.968, 22.441], [3.77, 10.874, 23.538], [9.026, 4.333, 23.918], [9.07, 0.384, 19.279], [8.469, 3.2, 16.057], [3.769, 5.627, 23.543], [7.274, 1.849, 22.149], [7.543, 0.619, 16.916], [5.522, 6.775, 23.969], [9.024, 9.581, 23.91], [3.846, 3.914, 19.772], [3.77, 9.626, 21.952], [4.235, 9.926, 17.599], [10.684, 5.109, 14.109], [2.23, 3.877, 16.62], [9.01, 6.58, 14.201], [7.917, 6.437, 16.23], [7.16, 9.12, 16.057], [0.467, 9.466, 16.089], [6.989, 4.655, 16.82], [7.0, 2.987, 18.202], [5.319, 5.403, 19.583], [0.495, 10.457, 14.201], [4.308, 9.301, 13.421], [8.068, 5.532, 18.674], [7.066, 9.259, 13.821], [4.797, 6.417, 14.721], [10.707, 6.748, 16.296], [3.863, 10.624, 19.876], [6.008, 2.586, 15.519], [2.739, 5.758, 14.949], [2.477, 10.287, 13.491], [3.945, 7.143, 19.516]]}, "run_times": ["melt and quench of 2 cells with the learned potential PET-MAD, 64 runs (164 atoms): 2,007 to 5,425 s each on 4 vCPUs (AMD EPYC, Intel Xeon).", "r²SCAN relaxation, 127 runs (164 atoms): 134 to 1,088 s each on 16 vCPUs (AMD EPYC, Intel Xeon).", "HSE06 single point, 4 runs (164 atoms): 428 to 749 s each on 16 vCPUs (AMD EPYC)."]}